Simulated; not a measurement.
{"formula": "Ca3AgIn12", "space_group": "P4/mmm", "property": "relaxed structure and formation energy", "method": {"name": "r²SCAN", "program": "dft", "known_error": "On alloys and other crystals with few anions or none in our tests, it missed measured formation enthalpies by 0.05 eV per atom and volumes by 1.5% on average. Its competing phases and elements may have used any of our builds. Put on one zero, their energies agreed within 0.13 meV per atom in nine of ten, but about one magnetic run in fifty ended in another state."}, "notes": ["A learned potential took the relaxation's first steps, and DFT finished it. No distortion of lower symmetry was looked for, except any that an order of spins or orbitals brings, so the crystal may be unstable against one.", "The hull is built from a list of measured and predicted phases of these elements, in the same method. Most of those were relaxed by a learned potential and then loosely by DFT, which in a few left the potential's cell as it was.", "In our tests the cohesive energies of 22 transition metals missed by 0.4 eV per atom on average, and a compound carries its elements' errors in proportion.", "The states at the Fermi level are averaged over about 0.1 eV.", "A label such as Ca1 counts that element's sites, in the structure's order.", "The formation energy is relative to fcc Ca, fcc Ag and tetragonal In.", "Our list of phases has no other structure of this formula, so none was compared."], "values": {"formation_energy_eV_per_atom": -0.297, "energy_above_hull_meV_per_atom": 49, "cohesive_energy_eV_per_atom": 2.67, "band_gap_eV": 0.0, "states_at_fermi_level_per_eV_per_atom": 0.43, "unenhanced_sommerfeld_coefficient_mJ_per_K2_per_mol_of_atoms": 1.01, "density_g_per_cm3": 6.63, "volume_Å3_per_atom": 25.13, "magnetic_order": "none", "dimensions_of_bonding": 3, "is_polar": false, "nearest_neighbours_Å": {"Ag–In": 3.14, "In–In": 3.14, "Ca–In": 3.28}, "neighbours": {"Ca1 and Ca2": "12 In at 3.28 to 3.35 Å [cuboctahedron]", "Ag": "12 In (8 at 3.14 and 4 at 3.28 Å) [cuboctahedron]", "In1 and In3": "4 Ca at 3.28 to 3.29 Å and 8 In at 3.25 to 3.44 Å [cuboctahedron]", "In2": "8 In at 3.14 Å and 4 Ag at 3.28 Å [cuboctahedron]", "In4": "8 In (2 at 3.25, 4 at 3.28 and 2 at 3.33 Å) and 4 Ca (2 at 3.33 and 2 at 3.35 Å) [cuboctahedron]", "In5": "2 Ag at 3.14 Å, 8 In (2 at 3.14, 4 at 3.28 and 2 at 3.44 Å) and 2 Ca at 3.34 Å [cuboctahedron]"}, "lowest_mixture_of_other_formulas": [{"formula": "CaIn2", "space_group": "P6_3/mmc", "share_of_atoms": 0.562, "formation_energy_eV_per_atom": -0.594, "structure_is_from": "the Materials Project"}, {"formula": "In", "share_of_atoms": 0.25}, {"formula": "AgIn2", "space_group": "Fm-3m", "share_of_atoms": 0.188, "formation_energy_eV_per_atom": -0.066, "structure_is_by_analogy": true}], "energy_above_that_mixture_meV_per_atom": 49}, "structure": {"cell": {"a": 4.645, "c": 18.631}, "sites": [["Ca", "1a", 0, 0, 0], ["Ca", "2g", 0, 0, 0.2572], ["Ag", "1b", 0, 0, 0.5], ["In", "1c", 0.5, 0.5, 0], ["In", "1d", 0.5, 0.5, 0.5], ["In", "2h", 0.5, 0.5, 0.2498], ["In", "4i", 0, 0.5, 0.128], ["In", "4i", 0, 0.5, 0.3863]], "relaxed_in": "r²SCAN", "before_relaxation": {"source": "a calculated one from the Alexandria database", "space_group": "P4/mmm", "cell": {"a": 4.724, "c": 18.524}, "sites": [["Ca", "1a", 0, 0, 0], ["Ca", "2g", 0, 0, 0.2559], ["Ag", "1b", 0, 0, 0.5], ["In", "1c", 0.5, 0.5, 0], ["In", "1d", 0.5, 0.5, 0.5], ["In", "2h", 0.5, 0.5, 0.2506], ["In", "4i", 0, 0.5, 0.1275], ["In", "4i", 0, 0.5, 0.3847]]}}, "notes_on_the_results": {"notes": ["The AgIn₂ in the mixture lies 19 meV per atom below a measured form, which is in space group I4/mcm (COD 1509415).", "The relaxed crystal is itself among the listed phases, one from Alexandria.", "No moments survive from a start with parallel spins."]}, "run_times": {"relaxation_and_ground_state": ["The learned potential PET-MAD, first guess at the structure, which DFT may not use (16 atoms): 14 s on 4 vCPUs (Intel Xeon).", "r²SCAN single point, 3 runs (16 atoms): from 16 s (98 k-points, light settings) to 26 s (98 k-points, spin-polarised, light settings) on 4 vCPUs (AMD EPYC), summing to 63 s.", "r²SCAN single point (16 atoms, 588 k-points): 19 s on 16 vCPUs (AMD EPYC).", "r²SCAN relaxation (16 atoms, 98 k-points, 4 steps): 10 s on 16 vCPUs (AMD EPYC).", "r²SCAN single point with band energies (16 atoms, 144 k-points, bands at 70 k-points): 22 s on 16 vCPUs (Intel Xeon).", "Together these used 19 vCPU-minutes."]}}